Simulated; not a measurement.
{"reaction": "IrHBr2 → IrBr + HBr", "what": "Reductive elimination of H–Br from dibromohydridoiridium, in the gas", "about": "Each species is calculated as one uncharged molecule in vacuum, in its lowest form found, whatever its form in a real solid, liquid or vapour. Molecules are chosen to fill series, and some have never been made.", "series": ["Reductive elimination of H–Br from MHBr2, in the gas", "Reductive elimination of H–X from IrHX2, in the gas"], "method": {"program": "The DFT code, in Gaussian basis sets, with all electrons and scalar relativity (X2C).", "structures": "Shapes, conformers and spins were searched with the learned potential OrbMol-v2. The lowest few of each spin were then relaxed in PBE0-D3(BJ), which also gave the harmonic vibrations. That used x2c-TZVPPall on C and H, and the energies' basis on other atoms.", "energies": "Single points on those structures, each with a search for lower electronic states, in x2c-TZVPPall (quadruple zeta from K on) with added diffuse functions, and with no counterpoise correction. Open shells are unrestricted, and so is a singlet where that lowers it. Each species has the spin that is lowest in ωB97M-V, which is the main method. ωB97M(2) is a double hybrid. Its second-order term can fail badly for a partly filled d shell, above all in the first row.", "CCSD(T)": "On restricted Hartree–Fock orbitals, in x2c-TZVPPall, plus MP2's change on going to x2c-QZVPPall with added diffuse functions. Hf to Hg instead have cc-pwCVTZ-PP and cc-pwCVQZ-PP, with core potentials. The valence is correlated, with any shells just under it, and the rest is frozen. It isn't extrapolated to a complete basis. Where CCSD(T)'s reference wasn't Hartree–Fock's lowest determinant, both runs of MP2 kept that reference, by maximum overlap. ", "thermal_terms": "An ideal gas at 1 bar, of rigid rotors with PBE0-D3(BJ)'s unscaled harmonic vibrations. The entropy of modes under about 100 cm⁻¹ is damped by Grimme's formula. Only one conformer counts, so entropies and free energies of floppy molecules are rough. All the methods share these terms, and the spin–orbit shift.", "charges_and_bond_orders": "Intrinsic charges and spin populations come from the DFT code's own form of intrinsic atomic orbitals, and bond orders are Wiberg–Mayer indices in similar orbitals.", "spin_orbit_coupling": "Its shift is that of self-consistent two-component PBE0, in a triple-zeta basis with spin–orbit core potentials on heavy atoms. A light degenerate radical has its first-order lowering instead, and a free F, Cl or Br atom has its hydride's shift plus that lowering (an atom's from the DFT code's built-in PBE atom)."}, "check_against_measurements": "This reaction counts as unchecked, as the check had too few cases like it. On 16 measured enthalpies of reductive elimination (of H2, CH4, SiH4 or a halogen, mostly from groups 13 and 14), ωB97M-V is off by a mean of 11 kJ/mol (3.7%), and passes the marks that were set beforehand.", "check_of_the_search": "Of 139 random reactions that were searched again, with 2.5 times the effort and other random starts, 0 of 263 species and 2 of 32 saddles came out over 4 kJ/mol lower. The largest fall in a barrier was 41 kJ/mol (13%). The reaction enthalpies moved by a mean of 0.1 kJ/mol (0.04%). That leaves out 1 whose repeat hadn't ended.", "doubts": ["IrBr has a degenerate ground state, whose spin–orbit lowering (about 64 kJ/mol to first order) is treated only roughly, and may be missed in part or wholly. Every method shares that error.", "Some of these results are doubtful; see the notes after them."], "products_less_reactants": {"enthalpy_at_298_K_kJ_per_mol": {"ωB97M-V": 232.6, "PBE0-D3(BJ)": 261.8, "r²SCAN-D4": 284.6, "ωB97M(2)": 260.8, "CCSD(T)": 252.7}, "agreement": "The 5 values agree on its sign. They span 52 kJ/mol, or 22% of ωB97M-V's.", "its_parts_kJ_per_mol": {"ωB97M-V electronic energy": 248.3, "spin–orbit shift": -12.9, "PBE0-D3(BJ) zero-point energy": -4.4, "heating to 298 K": 1.6}, "PBE0-D3(BJ)_entropy_at_298_K_J_per_mol_K": 126, "ωB97M-V_Gibbs_energy_at_1_bar_kJ_per_mol": {"298 K": 195, "500 K": 168, "700 K": 142}, "D3(BJ)_dispersion's_part_of_PBE0's_value_kJ_per_mol": 5.6}, "barrier": {"path": "One step, in the reactant's spin, in which a hydrogen moves from the centre to the ligand, which leaves. No other mechanism was searched, and one may be faster.", "search": "It's the lowest found in 16 tries with the learned potential OrbMol-v2, refined in PBE0-D3(BJ). It was followed downhill to both sides in PBE0-D3(BJ) too. ", "check_against_measurements": "This reaction counts as unchecked, as the check had too few cases like it. A check on 9 measured activation energies (of β-hydride elimination from alkyls of B, Al and Ga, and of the decay of SiH4, Si2H6 and GeH4) missed its marks, as only 5 gave a saddle in PBE0. With ωB97M-V added for such saddles, 9 of the same cases give one, and ωB97M-V is off by a mean of 10 kJ/mol (6.3%), and most on Si2H6, whose saddle lies under its products. Its changes between like molecules are 83% off, and too few are clear for a verdict.", "notes": ["In enthalpy the saddle lies below the separate products, so parting those takes more than this barrier."], "from_the_separate_reactants_to_the_saddle_without_tunnelling": {"enthalpy_at_298_K_kJ_per_mol": {"ωB97M-V": 133.3, "PBE0-D3(BJ)": 155.0, "r²SCAN-D4": 173.5, "ωB97M(2)": 151.0, "CCSD(T)": 151.3}, "agreement": "The 5 values agree on its sign. They span 40 kJ/mol, or 30% of ωB97M-V's.", "its_parts_kJ_per_mol": {"ωB97M-V electronic energy": 148.1, "spin–orbit shift": -10.4, "PBE0-D3(BJ) zero-point energy": -4.5, "heating to 298 K": 0.1}, "PBE0-D3(BJ)_entropy_at_298_K_J_per_mol_K": 6, "ωB97M-V_Gibbs_energy_at_1_bar_kJ_per_mol": {"298 K": 132, "500 K": 131, "700 K": 131}, "D3(BJ)_dispersion's_part_of_PBE0's_value_kJ_per_mol": -0.1}, "saddle_in_PBE0-D3(BJ)": {"imaginary_wavenumber_cm⁻¹": 729, "breaking": [{"bond": "Ir–H", "length_Å": 2.441, "order": 0.1}, {"bond": "Ir–Br", "length_Å": 2.464, "order": 0.42}], "forming": [{"bond": "Br–H", "length_Å": 1.454, "order": 0.86}], "moving_hydrogen's_intrinsic_charge_e": 0.19, "centre's_intrinsic_charge_e": 0.17, "atoms_Å": "Ir 0.000 0.000 0.000; H 0.795 1.074 -2.043; Br 1.543 1.671 -0.948; Br -1.434 -1.638 0.775"}}, "rates": {"method": "Transition-state theory for this one path, with no tunnelling or recrossing. It's capped where the step or its reverse would outrun the collisions of hard spheres 5 Å across. It's the forward rate alone, in the high-pressure limit, so a small molecule at a reactor's pressure can be far slower, and a surface far faster. The rates aren't checked against measurements, and an error of 10 kJ/mol changes one 8-fold at 300 °C. The methods share their entropies, whose error can be tenfold too, and isn't in the spread.", "200 °C": {"log10_of_the_rate_per_s": {"ωB97M-V": -9.3, "PBE0-D3(BJ)": -12.5, "r²SCAN-D4": -15.0, "ωB97M(2)": -12.4, "CCSD(T)": -11.5}, "spread_across_methods_in_powers_of_ten": 5.7, "in_ωB97M-V": {"set_by": "the products' parting", "ΔH_kJ_per_mol": 232, "log10_of_the_prefactor_of_exp(−ΔH/RT)_per_s": 16.3}}, "300 °C": {"log10_of_the_rate_per_s": {"ωB97M-V": -4.8, "PBE0-D3(BJ)": -7.5, "r²SCAN-D4": -9.6, "ωB97M(2)": -7.4, "CCSD(T)": -6.7}, "spread_across_methods_in_powers_of_ten": 4.7, "in_ωB97M-V": {"set_by": "the products' parting", "ΔH_kJ_per_mol": 231, "log10_of_the_prefactor_of_exp(−ΔH/RT)_per_s": 16.2}}, "400 °C": {"log10_of_the_rate_per_s": {"ωB97M-V": -1.7, "PBE0-D3(BJ)": -3.9, "r²SCAN-D4": -5.7, "ωB97M(2)": -3.9, "CCSD(T)": -3.2}, "spread_across_methods_in_powers_of_ten": 4.0, "in_ωB97M-V": {"set_by": "the products' parting", "ΔH_kJ_per_mol": 230, "log10_of_the_prefactor_of_exp(−ΔH/RT)_per_s": 16.2}}}, "species": [{"species": "IrHBr2", "name": "dibromohydridoiridium", "formula": "HBr2Ir", "spin": "triplet", "⟨S²⟩_in_ωB97M-V": 2.013, "spins_tried": ["singlet", "triplet", "quintet"], "electronic_energies_of_other_low_spins_over_this_one_kJ_per_mol": {"broken-symmetry singlet (a mixture of spins, with ⟨S²⟩ = 0.88 in ωB97M-V)": {"ωB97M-V": 21.0, "PBE0-D3(BJ)": 20.5, "r²SCAN-D4": 19.4, "ωB97M(2)": 18.4}}, "starts_relaxed": {"by the learned potential": 42, "by DFT, until clearly higher": 16}, "in_PBE0-D3(BJ)": {"bonds_to_the_centre": [{"ligand": "H", "count": 1, "distances_Å": {"Ir–H": 1.537}, "bond_order": 0.88, "relaxed_force_constant_N_per_m": 346, "ligand's_intrinsic_charge_e": 0.03}, {"ligand": "Br", "count": 2, "distances_Å": {"Ir–Br": 2.298}, "bond_order": 0.93, "relaxed_force_constant_N_per_m": 272, "ligand's_intrinsic_charge_e": -0.25}], "angles_degrees": {"Br–Ir–Br": [171], "Br–Ir–H": [94]}, "centre's_charge_e": {"intrinsic": 0.47, "Bader": 0.54}, "centre's_intrinsic_spin_population": 1.43, "dipole_moment_D": 0.23, "highest_filled_level_eV": -7.4, "orbital_gap_eV": 2.8, "zero_point_energy_kJ_per_mol": 22.0, "entropy_at_298_K_J_per_mol_K": 340, "strongest_harmonic_infrared_bands_[cm⁻¹,km/mol]": [[307, 66], [530, 5], [2425, 4]], "atoms_Å": "Ir 0.000 0.000 0.000; H -0.339 -0.080 -1.497; Br 1.647 1.578 -0.279; Br -1.571 -1.559 0.617"}}, {"species": "IrBr", "name": "iridium monobromide", "formula": "BrIr", "spin": "triplet", "⟨S²⟩_in_ωB97M-V": 2.006, "spins_tried": ["singlet", "triplet", "quintet"], "electronic_energies_of_other_low_spins_over_this_one_kJ_per_mol": {"broken-symmetry singlet (a mixture of spins, with ⟨S²⟩ = 1.00 in ωB97M-V)": {"ωB97M-V": 34.6, "PBE0-D3(BJ)": 32.0, "r²SCAN-D4": 35.5, "ωB97M(2)": 32.4}}, "starts_relaxed": {"by the learned potential": 30, "by DFT, until clearly higher": 3}, "in_PBE0-D3(BJ)": {"bonds_to_the_centre": [{"ligand": "Br", "count": 1, "distances_Å": {"Ir–Br": 2.28}, "bond_order": 1.16, "relaxed_force_constant_N_per_m": 257, "ligand's_intrinsic_charge_e": -0.24}], "centre's_charge_e": {"intrinsic": 0.24, "Bader": 0.26}, "centre's_intrinsic_spin_population": 1.89, "dipole_moment_D": 2.64, "highest_filled_level_eV": -6.71, "orbital_gap_eV": 3.23, "zero_point_energy_kJ_per_mol": 1.7, "entropy_at_298_K_J_per_mol_K": 267, "strongest_harmonic_infrared_bands_[cm⁻¹,km/mol]": [[278, 11]], "atoms_Å": "Ir 0.000 0.000 0.000; Br -2.229 0.070 -0.475"}}, {"species": "HBr", "name": "hydrogen bromide", "formula": "HBr", "smiles": "Br", "spin": "singlet"}], "notes_on_the_results": {"doubts": ["The DFT code warned of IrHBr2 in CCSD(T) (reference not lowest), so that method's value is less sure.", "The DFT code warned of the saddle in CCSD(T) (other roots), so that method's value is less sure."]}, "run_times": ["search over shapes, conformers and spins, with the learned potential OrbMol-v2, 3 runs (2 to 4 atoms): 9 to 19 s each on 4 vCPUs (AMD EPYC, Intel Xeon).", "PBE0-D3(BJ) relaxations and vibrations, in the DFT code, 3 runs (2 to 4 atoms): 6 to 5,695 s each on 4 vCPUs (AMD EPYC).", "single points in four functionals, with PBE0's charges and bond orders, in the DFT code, 6 runs (2 to 4 atoms): 10 to 467 s each on 4 vCPUs (AMD EPYC).", "PBE0 single points without and with spin–orbit coupling, in the DFT code, 4 runs (2 to 4 atoms): 3 to 85 s each on 4 vCPUs (AMD EPYC).", "CCSD(T) in a triple-zeta basis, and MP2 in a quadruple-zeta one, in the DFT code, 3 runs (4 atoms): 235 to 1,209 s each on 16 vCPUs (AMD EPYC, Intel Xeon).", "CCSD(T) in a triple-zeta basis, and MP2 in a quadruple-zeta one, in the DFT code (2 atoms): 90 s on 8 vCPUs (AMD EPYC).", "CCSD(T) in a triple-zeta basis, and MP2 in a quadruple-zeta one, in the DFT code (2 atoms): 3 s on 4 vCPUs (AMD EPYC).", "search for the saddle point, with the learned potential OrbMol-v2 (4 atoms): 38 s on 4 vCPUs (AMD EPYC).", "PBE0-D3(BJ) saddle search and vibrations, in the DFT code (4 atoms): 2,026 s on 4 vCPUs (AMD EPYC)."]}